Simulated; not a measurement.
{"formula": "YbSiO3", "space_group": "Pm-3m", "property": "plasma frequency and Fermi velocity", "method": {"name": "r²SCAN", "program": "The DFT code and BoltzTraP2 26.3.1", "known_error": "In our tests on 28 metals, its plasma frequencies missed the measured ones by 13% in the median and were mostly too high, most of all in the magnets Fe and FeSn, at 1.7 and 2.6 times the measured."}, "notes": ["BoltzTraP2 interpolated the bands from 6930 irreducible k-points. The sums over the Fermi surface are at 300 K, without spin–orbit coupling. The plasma frequency is Drude's, unscreened. All electrons are taken to have one mean free path λ, which isn't calculated. Correlations that make electrons heavier are left out.", "The remaining notes are on the crystal's structure and ground state.", "r²SCAN binds trivalent Yb too weakly, by about 0.6 eV for each Yb atom beyond its usual error, and divalent YbCl₂ by 0.4, in our tests against measurement."], "caution": "Some of these results are doubtful; see the notes after them.", "structure": {"cell": {"a": 3.605}, "sites": [["Yb", "1a", 0, 0, 0], ["Si", "1b", 0.5, 0.5, 0.5], ["O", "3c", 0, 0.5, 0.5]], "relaxed_in": "r²SCAN", "starting_structure": "a calculated one from the Open Quantum Materials Database"}, "values": {"plasma_frequency_eV": 1.24, "rms_fermi_velocity_1e5_m_per_s": 1.67, "resistivity_times_mean_free_path_1e-16_ohm_m2": 135}, "ground_state": {"method": "r²SCAN", "program": "dft", "energy_above_hull_meV_per_atom": 254, "magnetic_order": "none"}, "notes_on_the_results": {"notes": ["On their own k-mesh, these sums have 0.20 states per eV and atom at the Fermi level.", "r²SCAN puts ytterbium's filled 4f states too high, so the real crystal may be a semiconductor, with no Fermi surface.", "In this method it has few carriers, whose number rests on a slight overlap of the bands, so these figures are only rough.", "The remaining notes are on the crystal's structure and ground state.", "Another structure of this formula, one built by analogy with a form of CaSiO₃, in space group P-1, lies 227 meV per atom below the crystal.", "r²SCAN puts ytterbium's filled 4f states too high, which often closes a gap. In that functional the crystal's electrons nearly fill whole bands, so the real one may well be a semiconductor.", "Spin–orbit coupling takes the ground state's density of states at the Fermi level from 0.21 to 0.00 per eV per atom."]}, "run_times": {"this_property": ["r²SCAN single point with band energies, 8 runs (5 atoms, 11×11×11 k-mesh): from 5 s (bands at 385 k-points) to 12 s (bands at 320 k-points) on 4 vCPUs, summing to 72 s.", "r²SCAN single point with band energies, 4 runs (5 atoms, 11×11×11 k-mesh): from 5 s (bands at 1,012 k-points) to 10 s (bands at 2,470 k-points) on 16 vCPUs (Intel Xeon), summing to 32 s.", "BoltzTraP2, band interpolation and Boltzmann transport, 5 runs (5 atoms, 8 bands): from 20 s (70 irreducible k-points) to 1.7 min (2,470 irreducible k-points) on 4 vCPUs (AMD EPYC), summing to 4.0 min.", "BoltzTraP2, band interpolation and Boltzmann transport (5 atoms, 8 bands, 6,930 irreducible k-points): 8.2 min on 32 vCPUs (AMD EPYC).", "Together these used 4.9 vCPU-hours."]}}